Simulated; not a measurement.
{"formula": "Rb3AlH6", "space_group": "Fm-3m", "property": "relaxed structure and formation energy", "method": {"name": "r²SCAN", "program": "dft", "known_error": "On compounds other than oxides and halides in our tests, it missed measured formation enthalpies by 0.06 eV per atom and volumes by 1.6% on average. Its competing phases and elements may have used any of our builds. Put on one zero, their energies agreed within 0.13 meV per atom in nine of ten, but about one magnetic run in fifty ended in another state."}, "notes": ["A learned potential took the relaxation's first steps, and DFT finished it. No distortion of lower symmetry was looked for, except any that an order of spins or orbitals brings, so the crystal may be unstable against one.", "The hull is built from a list of measured and predicted phases of these elements, in the same method. Most of those were relaxed by a learned potential and then loosely by DFT, which in a few left the potential's cell as it was.", "The formation energy leaves out zero-point energy, which matters with so much hydrogen.", "A label such as Rb1 counts that element's sites, in the structure's order.", "The formation energy is relative to bcc Rb, fcc Al and H₂ molecules.", "The gap in r²SCAN is typically 20 to 30% too narrow, by our tests."], "caution": "Some of these results are doubtful; see the notes after them.", "values": {"formation_energy_eV_per_atom": -0.29, "energy_above_hull_meV_per_atom": 10, "cohesive_energy_eV_per_atom": 2.27, "band_gap_eV": 3.3, "gap_is_direct": false, "least_direct_gap_eV": 3.61, "density_g_per_cm3": 2.82, "volume_Å3_per_atom": 17.07, "magnetic_order": "none", "dimensions_of_bonding": 3, "is_polar": false, "nearest_neighbours_Å": {"Al–H": 1.77, "Rb–H": 2.64}, "neighbours": {"Rb1": "6 H at 2.64 Å [RbH₆ octahedron]", "Rb2": "12 H at 3.14 Å [distorted RbH₁₂ cuboctahedron]", "Al": "6 H at 1.77 Å [AlH₆ octahedron]", "H": "1 Al at 1.77 Å and 5 Rb (1 at 2.64 and 4 at 3.14 Å)"}, "shortest_distances_of_other_pairs_Å": {"Rb–Rb": 3.81, "Rb–Al": 3.81}, "lowest_mixture_of_other_formulas": [{"formula": "Rb2AlH5", "space_group": "P4/mmm", "share_of_atoms": 0.8, "formation_energy_eV_per_atom": -0.31, "structure_is_by_analogy": true}, {"formula": "RbH", "space_group": "Fm-3m", "share_of_atoms": 0.2, "formation_energy_eV_per_atom": -0.257, "structure_is_from": "the Materials Project"}], "energy_above_that_mixture_meV_per_atom": 10}, "structure": {"cell": {"a": 8.805}, "sites": [["Rb", "4a", 0, 0, 0], ["Rb", "8c", 0.25, 0.25, 0.25], ["Al", "4b", 0.5, 0.5, 0.5], ["H", "24e", 0.2995, 0, 0]], "relaxed_in": "r²SCAN", "before_relaxation": {"source": "a calculated one from the Alexandria database", "space_group": "Fm-3m", "cell": {"a": 8.791}, "sites": [["Rb", "4a", 0, 0, 0], ["Rb", "8c", 0.25, 0.25, 0.25], ["Al", "4b", 0.5, 0.5, 0.5], ["H", "24e", 0.2982, 0, 0]]}}, "notes_on_the_results": {"notes": ["Learned potentials relaxed some other structures of this formula and put them higher, and DFT didn't calculate them, so one may still be lower.", "No moments survive from a start with parallel spins.", "The band gap is indirect, from a point near k = (0.57, 0.57, 0) to Γ. The least direct gap lies at X. Here k is in the reciprocal axes of the conventional cell."]}, "run_times": {"relaxation_and_ground_state": ["The learned potential PET-MAD, first guess at the structure, which DFT may not use (10 atoms): 9 s on 4 vCPUs (AMD EPYC).", "r²SCAN single point, 2 runs (10 atoms): 7 s (6×6×6 k-mesh) and 10 s (4×4×4 k-mesh, spin-polarised) on 4 vCPUs (Intel Xeon).", "r²SCAN relaxation (10 atoms, 4×4×4 k-mesh, 5 steps): 11 s on 4 vCPUs (Intel Xeon).", "r²SCAN single point with band energies, 3 runs (10 atoms, 4×4×4 k-mesh): from 6 s (bands at 32 k-points) to 7 s (bands at 6 k-points) on 4 vCPUs (Intel Xeon), summing to 20 s.", "Together these used 3.8 vCPU-minutes."]}}